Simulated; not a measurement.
{"formula": "CdGeP2", "space_group": "I-42d", "property": "point defect", "of": {"defect": "Sb on Ge's site"}, "method": {"name": "HSE06 supercell at one k-point, with the atoms held where r²SCAN left them after a search in PBEsol, and corrected for its size", "program": "VASP 6.6.1, with our DFT code for the band gap and the permittivities, and pydefect 0.10.1 for the correction", "known_error": "Twenty donors' levels were 0.13 eV from measured ones on average, but the eight deeper than 0.1 eV were 0.3 off and the worst 1.2."}, "notes": ["Charges from +1 to −1 were calculated, in a supercell of 48 atoms whose images lie 10.6 Å apart. There, at one mean-value k-point, away from Γ, VASP relaxed eight defect structures with PBEsol, and then, with r²SCAN, the best at each charge that the defect held. A relaxation stops, often at its first step in the second functional, once it is predicted to gain under 4 meV more in the first or 8 meV in the second, and that gain is counted. One that runs out of steps may have up to 50 meV left. The size correction (after Kumagai and Oba) uses a static permittivity of 13.2 to 13.3 by axis.", "Only the nearest neighbours are listed, so longer bonds may be left out.", "The remaining notes are on the crystal's structure and ground state.", "The gap in r²SCAN is typically 20 to 30% too narrow, by our tests."], "caution": "Some of these results are doubtful; see the notes after them.", "values": {"host_band_gap_eV": 1.67, "stable_charges": [1, 0, -1], "transition_levels": [{"charges": "+1/0", "above_valence_band_eV": 1.54, "below_conduction_band_eV": 0.13}, {"charges": "0/-1", "above_valence_band_eV": 1.6, "below_conduction_band_eV": 0.07}]}, "structure": {"cell": {"a": 5.76, "c": 10.828}, "sites": [["Cd", "4a", 0, 0, 0], ["Ge", "4b", 0, 0, 0.5], ["P", "8d", 0.2834, 0.25, 0.125]], "relaxed_in": "r²SCAN", "starting_structure": "a measured one from the Crystallography Open Database"}, "ground_state": {"method": "r²SCAN", "program": "our DFT code", "energy_above_hull_meV_per_atom": 0, "magnetic_order": "none"}, "notes_on_the_results": {"notes": ["VASP then ran HSE06 on three of the defect's structures and on the perfect cell, with the atoms held. Those are the states that were stable in r²SCAN or might become so, and the hybrid hasn't tested any other charge. The valence-band top is the perfect cell's highest level, moved by r²SCAN's step from its k-point to the true top, and the gap of 1.7 eV is HSE06's by our DFT code.", "As the Fermi level rises through the gap, the defect's charge goes from +1 to 0, then −1. (+1/0) lies 1.54 eV above the valence-band top and 0.13 eV below the conduction-band bottom. (0/−1) lies 1.60 eV above the valence-band top and 0.07 eV below the conduction-band bottom.", "Counting from the valence-band top, the study from r²SCAN's energies, in the same gap, has (+1/0) at 1.39 eV; (0/−1) at 1.52 eV.", "At a charge of +1, it has 4 P at 2.49 Å, where Ge had 4 P at 2.34 Å. At a charge of 0, with one unpaired electron and 65% of the atoms' spin on two P and one Sb, it has 4 P at 2.53 to 2.59 Å, where Ge had 4 P at 2.34 Å. At a charge of −1, it has 4 P at 2.55 to 2.62 Å, where Ge had 4 P at 2.34 Å, and lies 0.5 Å off the site, and one P atom has moved 0.7 Å away from the defect's site.", "The charge 0 is stable by only 0.03 eV, which is within this method's error, so it may not be stable at all. The level (0/−1) lies so near the conduction-band bottom that the charge −1 may not be stable."]}, "run_times": {"this_property": ["Our DFT code, r²SCAN single point (8 atoms, 75 k-points): 7 s on 4 vCPUs (Intel Xeon).", "Our DFT code, HSE06 single point with band energies (8 atoms, 75 k-points, bands at 3 k-points): 31 s on 16 vCPUs (AMD EPYC).", "Our DFT code, r²SCAN single point with band energies (8 atoms, 5×5×5 k-mesh, bands at 4 k-points): 11 s on 4 vCPUs (Intel Xeon).", "Our DFT code, r²SCAN DFPT Γ-point phonons, permittivity and Born charges with their ground state (8 atoms, 147 k-points, 256-point k-mesh for the field's response in a reduced basis): 2.2 min on 16 vCPUs (AMD EPYC).", "Our DFT code, r²SCAN DFPT permittivity and Born charges with their ground state (8 atoms, 600 k-points, 1,152-point non-uniform k-mesh for the field's response in a reduced basis): 15 min on 16 vCPUs (Intel Xeon).", "pydefect, finite-size charge corrections, 10 runs: 2 to 4 s each on 4 vCPUs (Intel Xeon), summing to 24 s.", "Its runs, timed or not, include those on the perfect crystal, and the semilocal search for the defect's structures."]}}